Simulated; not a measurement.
{"formula": "LaY2Mg3Ir2Pt", "space_group": "Amm2", "property": "electric field gradients and quadrupole couplings", "method": {"name": "r²SCAN", "program": "dft", "known_error": "These runs use's own PAW data, which differ from the ground state's."}, "notes": ["The gradients are for atoms at rest. Vzz is the tensor's principal value of largest size. A coupling is the size of eQVzz/h, for the isotope's tabulated quadrupole moment Q (Stone, IAEA, INDC(NDS)-0833, 2021). A site's number counts its element's sites in the structure's order.", "Spin–orbit coupling is left out, which can move the gradients at and beside Ir and Pt. In our tests it moved some heavy elements' by next to nothing, and Bi's in Bi₂Se₃ by over half.", "We haven't compared a gradient at Pt with measurement, so the known error doesn't cover it."], "caution": "Some of these results are doubtful; see the notes after them.", "values": {"sites": {"La": {"Vzz_1e21_V_per_m2": -0.93, "asymmetry": 0.82, "isotope": "139La", "quadrupole_coupling_size_MHz": 4.63, "highest_NQR_line_MHz": 0.921}, "Y": {"Vzz_1e21_V_per_m2": 3.15, "asymmetry": 0.86}, "Mg1": {"Vzz_1e21_V_per_m2": 0.59, "asymmetry": 0.37, "isotope": "25Mg", "quadrupole_coupling_size_MHz": 2.85, "highest_NQR_line_MHz": 0.835}, "Mg2": {"Vzz_1e21_V_per_m2": -0.88, "asymmetry": 0.42, "isotope": "25Mg", "quadrupole_coupling_size_MHz": 4.21, "highest_NQR_line_MHz": 1.22}, "Ir": {"Vzz_1e21_V_per_m2": 17.2, "asymmetry": 0.92, "Vzz_axis": "along a", "isotope": "191Ir", "quadrupole_coupling_size_MHz": 339, "highest_NQR_line_MHz": 192}, "Pt": {"Vzz_1e21_V_per_m2": 8.5, "asymmetry": 0.34}}}, "structure": {"cell": {"a": 4.056, "b": 12.721, "c": 7.435}, "sites": [["La", "2a", 0, 0, 0], ["Y", "4d", 0, 0.2072, 0.3723], ["Mg", "2b", 0.5, 0, 0.3398], ["Mg", "4e", 0.5, 0.1244, 0.6968], ["Ir", "4e", 0.5, 0.1691, 0.0766], ["Pt", "2a", 0, 0, 0.5714]], "relaxed_in": "r²SCAN", "starting_structure": "a calculated one from the Open Quantum Materials Database"}, "ground_state": {"method": "r²SCAN", "program": "dft", "energy_above_hull_meV_per_atom": 1, "magnetic_order": "none"}, "notes_on_the_results": {"notes": ["By Löwdin's projections in the DFT code, Ir's d orbitals hold 8.37 electrons, and dxy + dx²−y² − (dxz + dyz)/2 − dz² is +0.03, with z along the axis of Vzz. These counts move charge from anions to cations, so they compare only between sites with like neighbours, and to about 0.03 electron. A positive imbalance makes Vzz more positive, but uneven p orbitals, which aren't counted, often outweigh it.", "The gradient at Pt is what is left of large parts that cancel.", "The gradient at Ir is less sure than the known error says.", "At La, Y, Mg1, Mg2 and Pt, a coarser mesh of k-points may change the gradient by up to a quarter, or by 0.04 × 10²¹ V/m² where it is small.", "Where the asymmetry is near 1, Vzz's sign and axis say little."]}, "run_times": {"this_property": ["r²SCAN single point with electric field gradients (9 atoms, 2,112 k-points): 2.6 min on 4 vCPUs (Intel Xeon).", "r²SCAN single point with electric field gradients on a coarser k-mesh as a check (9 atoms, 960 k-points): 3.0 min on 4 vCPUs (Intel Xeon).", "r²SCAN single point (9 atoms, 480 k-points): 53 s on 4 vCPUs (AMD EPYC).", "Together these used 26 vCPU-minutes."]}}